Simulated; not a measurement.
{"formula": "MnPdF6", "space_group": "R-3", "property": "electric field gradients and quadrupole couplings", "method": {"name": "r²SCAN+U (U = 1.7 eV on Mn)", "program": "dft", "known_error": "In our tests on 74 crystals, none a known magnet or with a U, 83 quadrupole couplings lay typically 10% from the measured ones, but small ones can be far off, and in four salts with nearly degenerate d orbitals Fe's Mössbauer splittings were mostly 1.6 to 3 times too large."}, "notes": ["The gradients are for atoms at rest. Vzz is the tensor's principal value of largest size. A coupling is the size of eQVzz/h, for the isotope's tabulated quadrupole moment Q (Stone, IAEA, INDC(NDS)-0833, 2021).", "The remaining notes are on the crystal's structure and ground state.", "r²SCAN+U can choose the wrong magnetic order, or give one to a crystal that really has none."], "caution": "The crystal's structure or ground state is in some doubt; see the notes after the results.", "structure": {"cell": {"a": 4.992, "c": 13.768}, "sites": [["Mn", "3a", 0, 0, 0], ["Pd", "3b", 0, 0, 0.5], ["F", "18f", -0.0352, 0.3349, 0.2569]], "relaxed_in": "r²SCAN+U (U = 1.7 eV on Mn)", "starting_structure": "a calculated one, made by putting other elements into a structure from the Materials Project or the Crystallography Open Database and relaxing it with the learned potential PET-OMat"}, "values": {"sites": {"Mn": {"Vzz_1e21_V_per_m2": -0.23, "asymmetry": 0.3, "Vzz_axis": "along c", "isotope": "55Mn", "quadrupole_coupling_size_MHz": 1.84, "highest_NQR_line_MHz": 0.542}, "Pd": {"Vzz_1e21_V_per_m2": null}, "F": {"Vzz_1e21_V_per_m2": 16.7, "asymmetry": 0.29}}}, "ground_state": {"method": "r²SCAN+U", "program": "dft", "energy_above_hull_meV_per_atom": null, "magnetic_order": "antiferromagnetic", "kind_of_order_is_decided_in_this_method": false}, "notes_on_the_results": {"notes": ["In 10²¹ V/m², Vzz comes out as −0.62 (asymmetry 0.10) at Pd. That isn't given as a value, since it's what is left of large parts that cancel, on which our codes have disagreed.", "By Löwdin's projections, Mn's d orbitals hold 4.75 electrons, and dxy + dx²−y² − (dxz + dyz)/2 − dz² is 0.00, with z along the axis of Vzz. These counts move charge from anions to cations, so they compare only between sites with like neighbours, and to about 0.03 electron. A positive imbalance makes Vzz more positive, but uneven p orbitals, which aren't counted, often outweigh it.", "The gradients are those of the magnetic state, whose order, uneven filling of the orbitals or slight distortion can give a site a gradient or an asymmetry that the structure's symmetry forbids. Where it makes a site's atoms differ, the largest is given. Vzz runs from +15.0 to +16.7 at F. An NQR line leaves out the hyperfine field of that order, which would split it.", "The remaining notes are on the crystal's structure and ground state.", "In its magnetic order, a distortion shifts atoms by up to 0.02 Å, which is averaged out in the structure that is given.", "The crystal has moments on Pd, which has no U, and in our tests on such compounds the gap in r²SCAN+U was typically a third of HSE06's.", "The search for the ground state also went on from the structure and moments of another calculation of this crystal, which had ended lower than its usual starts, and whose times aren't counted here. That calculation began from its own structure, in space group R-3, which may have been a measured one."]}, "run_times": {"this_property": ["r²SCAN+U single point with electric field gradients (16 atoms, 224 k-points, spin-polarised): 5.2 min on 4 vCPUs (Intel Xeon).", "r²SCAN+U single point (16 atoms, 224 k-points, spin-polarised): 3.2 min on 4 vCPUs (Intel Xeon).", "Together these used 34 vCPU-minutes."]}}